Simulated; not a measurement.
{"formula": "NaPrP2S6", "space_group": "P2_1/c", "property": "refractive index and optical absorption", "method": {"name": "r²SCAN by independent particles, moved to HSE06's gap, without excitons, local fields, phonons or spin–orbit coupling", "program": "our DFT code", "known_error": "We have no test with 4f electrons held in the core, and in our tests on 54 other crystals with direct gaps over 1.2 eV, it missed the refractive index measured below the gap by 3% on average."}, "notes": ["Local fields, which are strong in a molecule or a molecular ion, would lower the index most along its bonds, and can halve the birefringence. The 4f electrons of Pr are held in the core, so every transition from or to them is missing, and the real crystal can absorb light below these onsets.", "The onsets share the error of HSE06's gap. In our tests on six semiconductors with 4f electrons in the core, HSE06's gap was narrower than the measured one, mostly an edge of absorption, by 0.35 eV on average and by up to 0.6.", "The remaining notes are on the crystal's structure and ground state.", "Pr is calculated as trivalent, with its 4f electrons held in the core, so their moment and levels are left out. Its PAW file is pslibrary's, regenerated with an added f projector that was set by agreement with VASP.", "The gap in r²SCAN is usually too narrow, but the 4f levels that are left out, above all Pr's and Tb's, can really lie inside a wide gap, and make the real one narrower still."], "structure": {"cell": {"a": 11.769, "b": 7.469, "c": 11.222, "beta": 112.03}, "sites": [["Na", "4e", 0.1424, 0.1137, 0.3735], ["Pr", "4e", 0.3428, 0.6092, 0.5875], ["P", "4e", 0.1925, 0.6147, 0.2446], ["P", "4e", 0.3233, 0.1011, 0.7467], ["S", "4e", 0.0912, 0.5084, 0.3354], ["S", "4e", 0.1158, 0.6929, 0.0603], ["S", "4e", 0.2155, 0.211, 0.1294], ["S", "4e", 0.3033, 0.6854, 0.848], ["S", "4e", 0.4059, 0.1868, 0.9313], ["S", "4e", 0.4468, 0.5192, 0.1844]], "relaxed_in": "r²SCAN", "starting_structure": "a measured one from the Crystallography Open Database"}, "values": {"refractive_index_at_long_wavelengths": 2.33, "electronic_permittivity": 5.42, "refractive_index_at_589_nm": 2.44, "refractive_index_at_589_nm_by_polarisation": {"along b": 2.39, "at 8° from a": 2.41, "nearly perpendicular to the ab plane": 2.5}, "birefringence_at_long_wavelengths": 0.096, "birefringence_at_589_nm": 0.11, "abbe_number": 17, "onset_of_direct_absorption_at_1_per_μm_eV": 3.94, "onset_above_band_gap_eV": 0.12, "onset_of_direct_absorption_at_10_per_μm_eV": 4.11, "direct_absorption_at_589_nm_per_μm": 0, "efficiency_of_an_ideal_solar_cell_0.5_μm_thick_by_direct_absorption_percent": 0.1}, "ground_state": {"method": "r²SCAN", "program": "our DFT code", "energy_above_hull_meV_per_atom": 0, "magnetic_order_without_4f_moments": "none"}, "notes_on_the_results": {"notes": ["Every transition is moved up by 0.64 eV, which makes the least direct gap 3.87 eV, as in HSE06. The band gap in HSE06 is 3.82 eV, and without phonons nothing is absorbed between the two.", "The transition across r²SCAN's least direct gap, at Γ, is forbidden or nearly so: its Kane energy 2|p|²/m is under 0.01 eV. The first transition at that point whose mean Kane energy is 1 eV or more lies 0.16 eV higher.", "The polarisations' onsets lie close together: their spread, from where one reaches 1 per μm to where all do, is 0.07 eV.", "Up to 11 eV, the mean ε₂, smoothed by 0.1 eV, has peaks of 8.4 at 6.0 eV and 6.5 at 9.0 eV."]}, "run_times": {"this_property": ["Our DFT code, HSE06 single point with band energies (40 atoms, 9 k-points, bands at 10 k-points): 9.0 min on 32 vCPUs (Intel Xeon).", "Our DFT code, r²SCAN single point with independent-particle optics (40 atoms, 24 k-points, 12-point k-mesh for the optics, 321 bands, k·p interpolation between the k-points): 59 s on 16 vCPUs (AMD EPYC).", "Our DFT code, r²SCAN single point with independent-particle optics (40 atoms, 24 k-points, 1 k-point for the optics, 96 empty bands): 30 s on 16 vCPUs (AMD EPYC).", "Together these used 5.2 vCPU-hours."]}}